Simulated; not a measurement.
{"material": "VPt₂ on GaN(0001)", "family": "contacts to nitride semiconductors", "design": {"semiconductor": "GaN", "face": "(0001)", "contact": "VPt2"}, "name": "VPt₂ on GaN(0001)", "semiconductor": "GaN", "semiconductor_face": "(0001)", "contact": "VPt2", "contact_structure": "relaxed from COD 1538092", "contact_space_group": "Immm", "spin": "none, so any magnetic order is left out", "terminating_element": null, "segregated_element": null, "method": "Periodic cells of alternating semiconductor and contact, each with two interfaces and its own orientation of the contact, which takes the strain. The learned potential PET-MAD chose each cell's endings and arrangement. Our DFT code then relaxed all but the semiconductor's middle in r²SCAN (PAW, 480 eV). A barrier joins r²SCAN's Fermi level to the bulk's HSE06 band edges through the electrostatic potential in that middle, with spin–orbit coupling in the valence edge. It is the named face's, and the interface energy is the mean of that face's and the opposite one's. The interface energy is against the bulk semiconductor and the strained contact, whose strain energy is the learned potential's, at the chemical potentials given, which are in the middle of any range that is left free, and against the pure element for any added atoms. That with no reservoir has each cell at the potentials that favour it least, of those that the two crystals allow. A relaxation has settled once its forces are under 0.12 eV/Å and the next step promises under 0.03 eV, or once they are under 0.35 eV/Å and two steps have gained under 0.03 eV.", "check_against_measurements": {"summary": "This method failed its comparison with measurements on such contacts. Against published electron barriers of 13 contacts on GaN and AlN, it was 1.16 eV off (root mean square), though studies of n-type and p-type layers differ by more than that among themselves. Within one study, the difference between two contacts was 1.00 eV off, which is worse than the 0.42 eV of predicting none. AlGaN₂, BN, most compounds and interface energies are unchecked. That comparison came before the search was made to favour stoichiometric faces, and a rerun of most of its cases was still worse than predicting none. The calculated gaps of GaN and AlN are 3.15 and 5.61 eV, against a measured 3.43 (Liu et al., MRS Proceedings) and 6.02 (Physical Review B 82, 075208, 2010). So these values are this method's, and aren't known to be a real contact's.", "properties": {}}, "notes": ["on this polar face the barrier is rough, as the potential's slope in the semiconductor's middle is followed in a straight line to the face", "every interface is clean and at 0 K; the search lets the outer 3 to 4 Å of each crystal mix, which for a reactive metal can take up most or all of the contact, as that may be only 11 Å thick", "the search is short and can miss the lowest arrangement, and the barriers have no image lowering or band bending", "the k-mesh is shifted to leave out the zone's centre, so states at a band's very edge aren't sampled; a negative barrier means that the Fermi level lies in the band, and its size is rough", "VASP supplied the band edges' small steps from the k-mesh to the true extrema, and the spin–orbit shift", "in choosing the cells, any more or less N than a stoichiometric face has was priced at whichever end of the semiconductor's range of chemical potentials favours it least", "the search could add or remove outer atoms, so the element that meets the contact needn't be the one that usually ends this face"], "electron_barrier_eV": 1.36, "hole_barrier_eV": 1.79, "hse06_band_gap_eV": 3.15, "interface_energy_J_per_m2": 1.64, "interface_energy_with_no_reservoir_J_per_m2": 1.82, "values_are": "means over the cells", "cells_without_a_result": 0, "barrier_standard_error_eV": 0.18, "barrier_standard_error_is": "from these cells' scatter", "chemical_potentials_against_the_elements_eV": {"Ga": -0.65, "N": -0.65, "V": -0.9, "Pt": -0.45}, "cells": [{"contact_face": "(001)", "contact_strains_percent": [1.5, -2.0], "area_angstrom2": 61.6, "formula": "Ga63N63Pt32V18", "electron_barrier_eV": 1.48, "hole_barrier_eV": 1.67, "interface_energy_J_per_m2": 1.71, "rough_electron_barrier_at_the_opposite_face_eV": 0.36, "k_mesh": [6, 2, 1], "largest_force_eV_per_angstrom": 0.1, "relaxation_settled": true, "thickest_mixed_layer_angstrom": 0.0, "contact_atoms": 50, "contact_atoms_over_3.6_angstrom_from_the_semiconductors": 30, "structure_from_the_learned_potential": {"lattice_angstrom": [[0.0, 5.523, 0.0], [-11.159, -2.761, 0.0], [-5.548, 0.057, 35.688]], "species": ["Pt", "Pt", "Pt", "Pt", "Pt", "Pt", "Pt", "Pt", "Pt", "Pt", "Pt", "Pt", "V", "V", "V", "V", "V", "V", "N", "N", "N", "N", "N", "N", "N", "Ga", "Ga", "Ga", "Ga", "Ga", "Ga", "Ga", "N", "N", "N", "N", "N", "N", "N", "Ga", "Ga", "Ga", "Ga", "Ga", "Ga", "Ga", "N", "N", "N", "N", "N", "N", "N", "Ga", "Ga", "Ga", "Ga", "Ga", "Ga", "Ga", "N", "N", "N", "N", "N", "N", "N", "Ga", "Ga", "Ga", "Ga", "Ga", "Ga", "Ga", "N", "N", "N", "N", "N", "N", "N", "Ga", "Ga", "Ga", "Ga", "Ga", "Ga", "Ga", "N", "N", "N", "N", "N", "N", "N", "Ga", "Ga", "Ga", "Ga", "Ga", "Ga", "Ga", "N", "N", "N", "N", "N", "N", "N", "Ga", "Ga", "Ga", "Ga", "Ga", "Ga", "Ga", "N", "N", "N", "N", "N", "N", "N", "Ga", "Ga", "Ga", "Ga", "Ga", "Ga", "Ga", "N", "N", "N", "N", "N", "N", "N", "Ga", "Ga", "Ga", "Ga", "Ga", "Ga", "Ga", "Pt", "Pt", "Pt", "Pt", "Pt", "Pt", "Pt", "Pt", "V", "V", "V", "V", "V", "V", "Pt", "Pt", "Pt", "Pt", "Pt", "Pt", "Pt", "Pt", "Pt", "Pt", "Pt", "Pt", "V", "V", "V", "V", "V", "V"], "cartesian_positions_angstrom": [[-1.587, 2.906, -15.33], [-9.018, 0.149, -15.376], [-5.318, 2.911, -15.375], [-5.314, 0.147, -15.356], [-9.023, 2.908, -15.357], [-1.589, 0.156, -15.276], [-10.881, 1.552, -13.703], [-3.456, 4.311, -13.704], [-7.126, 1.53, -13.701], [-7.212, -1.232, -13.701], [-10.886, -1.224, -13.65], [-3.452, 1.538, -13.649], [-1.589, 3.027, -12.563], [-9.097, 0.252, -12.555], [-5.242, 3.012, -12.555], [-8.917, 2.821, -12.494], [-5.422, 0.06, -12.493], [-1.589, 0.067, -12.4], [-8.076, 2.773, -10.705], [-6.26, 0.012, -10.704], [-4.829, 2.763, -10.7], [-9.507, 0.001, -10.7], [-0.106, -0.015, -10.698], [-1.59, 2.752, -10.684], [-3.075, -0.014, -10.698], [-11.133, -0.964, -10.1], [-3.204, 1.797, -10.099], [-7.887, -0.919, -10.079], [-6.45, 1.844, -10.079], [-9.673, 1.84, -10.021], [-4.665, -0.922, -10.018], [-1.59, 4.563, -9.904], [-11.148, -0.918, -8.134], [-3.194, 1.844, -8.134], [-7.95, -0.911, -8.137], [-6.391, 1.85, -8.138], [-9.58, 1.845, -8.102], [-4.762, -0.916, -8.1], [-1.591, 4.587, -8.012], [-9.559, -0.003, -7.467], [-4.783, 2.758, -7.466], [-6.368, 0.01, -7.465], [-7.974, 2.771, -7.466], [-1.591, 2.732, -7.44], [-3.188, 0.016, -7.427], [-11.153, -2.745, -7.427], [-9.562, -0.001, -5.526], [-6.375, 0.004, -5.526], [-7.97, 2.765, -5.526], [-3.191, 0.004, -5.499], [-4.783, 2.76, -5.525], [0.006, 0.004, -5.5], [-1.593, 2.752, -5.506], [0.006, 1.843, -4.854], [-7.968, -0.918, -4.864], [-9.559, 1.84, -4.861], [-4.785, -0.922, -4.861], [-6.376, 1.843, -4.864], [-1.592, 4.6, -4.86], [-3.19, 1.843, -4.854], [0.0, 1.841, -2.917], [-7.971, -0.92, -2.917], [-9.565, 1.841, -2.917], [-4.783, -0.92, -2.917], [-6.377, 1.841, -2.917], [-1.594, 4.602, -2.917], [-3.188, 1.841, -2.917], [-9.565, 0.0, -2.277], [-6.377, 0.0, -2.277], [-7.971, 2.761, -2.277], [-3.188, 0.0, -2.277], [-4.783, 2.761, -2.277], [0.0, 0.0, -2.277], [-1.594, 2.761, -2.277], [-9.565, 0.0, -0.32], [-6.377, 0.0, -0.32], [-7.971, 2.761, -0.32], [-3.188, 0.0, -0.32], [-4.783, 2.761, -0.32], [0.0, 0.0, -0.32], [-1.594, 2.761, -0.32], [0.0, 1.841, 0.32], [-7.971, -0.92, 0.32], [-9.565, 1.841, 0.32], [-4.783, -0.92, 0.32], [-6.377, 1.841, 0.32], [-1.594, 4.602, 0.32], [-3.188, 1.841, 0.32], [0.0, 1.841, 2.277], [-7.971, -0.92, 2.277], [-9.565, 1.841, 2.277], [-4.783, -0.92, 2.277], [-6.377, 1.841, 2.277], [-1.594, 4.602, 2.277], [-3.188, 1.841, 2.277], [-9.565, 0.0, 2.917], [-6.377, 0.0, 2.917], [-7.971, 2.761, 2.917], [-3.188, 0.0, 2.917], [-4.783, 2.761, 2.917], [0.0, 0.0, 2.917], [-1.594, 2.761, 2.917], [-9.553, -0.001, 4.875], [-6.383, 0.001, 4.877], [-7.965, 2.763, 4.877], [-3.199, -0.001, 4.87], [-4.797, 2.76, 4.875], [0.009, -0.003, 4.87], [-1.595, 2.758, 4.87], [0.011, 1.843, 5.49], [-7.963, -0.927, 5.531], [-9.55, 1.84, 5.507], [-4.798, -0.922, 5.508], [-6.385, 1.834, 5.532], [-1.596, 4.608, 5.478], [-3.202, 1.844, 5.491], [-11.14, -0.914, 7.444], [-4.81, -0.921, 7.466], [-9.543, 1.84, 7.465], [-6.392, 1.826, 7.501], [-1.595, 4.614, 7.427], [-7.958, -0.936, 7.5], [-3.212, 1.845, 7.446], [-1.596, 2.763, 8.012], [-3.206, -0.007, 8.044], [-4.808, 2.769, 8.106], [-11.145, -2.766, 8.04], [-6.383, -0.005, 8.176], [-9.542, 0.007, 8.103], [-7.968, 2.755, 8.174], [-1.596, 2.77, 9.958], [-4.816, 2.769, 10.066], [-3.212, -0.003, 9.995], [-11.14, -2.762, 9.992], [-6.385, -0.02, 10.161], [-9.539, 0.008, 10.063], [-7.967, 2.742, 10.16], [-3.206, 1.854, 10.568], [-1.592, 4.617, 10.602], [-11.148, -0.907, 10.571], [-4.766, -0.937, 10.813], [-6.364, 1.823, 10.844], [-9.584, 1.824, 10.806], [-7.989, -0.936, 10.84], [-2.909, 4.359, 12.826], [-2.825, 1.602, 12.992], [-11.385, 1.594, 12.824], [-5.654, 1.621, 13.318], [-0.306, 1.599, 13.002], [-5.584, -1.148, 13.348], [-8.703, 1.61, 13.348], [-8.644, -1.143, 13.326], [-10.652, 0.257, 14.858], [-7.14, 0.221, 14.927], [-10.644, -2.6, 14.865], [-7.145, 2.983, 14.927], [-3.623, 3.017, 14.86], [-3.629, 0.167, 14.863], [-1.559, 4.35, 15.833], [-5.329, -1.164, 16.209], [-8.971, -1.164, 16.184], [-1.558, 1.586, 15.774], [-5.307, 1.594, 16.178], [-8.948, 1.591, 16.218], [-3.331, 0.214, 17.6], [-7.137, 0.215, 17.745], [-10.948, 0.21, 17.602], [-3.33, 2.971, 17.591], [-7.137, 2.975, 17.718], [-10.947, -2.546, 17.592], [-5.246, 1.589, 19.01], [-9.031, 1.588, 19.011], [-1.559, 4.352, 18.984], [-5.252, -1.167, 19.003], [-9.021, -1.167, 19.003], [-1.559, 1.59, 18.986]]}, "structure_relaxed_in_r2scan": {"lattice_angstrom": [[0.0, 5.523, 0.0], [-11.159, -2.761, 0.0], [-5.553, 0.057, 35.655]], "species": ["Pt", "Pt", "Pt", "Pt", "Pt", "Pt", "Pt", "Pt", "Pt", "Pt", "Pt", "Pt", "V", "V", "V", "V", "V", "V", "N", "N", "N", "N", "N", "N", "N", "Ga", "Ga", "Ga", "Ga", "Ga", "Ga", "Ga", "N", "N", "N", "N", "N", "N", "N", "Ga", "Ga", "Ga", "Ga", "Ga", "Ga", "Ga", "N", "N", "N", "N", "N", "N", "N", "Ga", "Ga", "Ga", "Ga", "Ga", "Ga", "Ga", "N", "N", "N", "N", "N", "N", "N", "Ga", "Ga", "Ga", "Ga", "Ga", "Ga", "Ga", "N", "N", "N", "N", "N", "N", "N", "Ga", "Ga", "Ga", "Ga", "Ga", "Ga", "Ga", "N", "N", "N", "N", "N", "N", "N", "Ga", "Ga", "Ga", "Ga", "Ga", "Ga", "Ga", "N", "N", "N", "N", "N", "N", "N", "Ga", "Ga", "Ga", "Ga", "Ga", "Ga", "Ga", "N", "N", "N", "N", "N", "N", "N", "Ga", "Ga", "Ga", "Ga", "Ga", "Ga", "Ga", "N", "N", "N", "N", "N", "N", "N", "Ga", "Ga", "Ga", "Ga", "Ga", "Ga", "Ga", "Pt", "Pt", "Pt", "Pt", "Pt", "Pt", "Pt", "Pt", "V", "V", "V", "V", "V", "V", "Pt", "Pt", "Pt", "Pt", "Pt", "Pt", "Pt", "Pt", "Pt", "Pt", "Pt", "Pt", "V", "V", "V", "V", "V", "V"], "cartesian_positions_angstrom": [[-1.588, 2.942, -15.291], [-9.033, 0.181, -15.336], [-5.307, 2.942, -15.336], [-5.301, 0.18, -15.326], [-9.036, 2.939, -15.328], [-1.591, 0.19, -15.263], [-10.895, 1.582, -13.701], [-3.446, 4.341, -13.704], [-7.137, 1.556, -13.716], [-7.201, -1.205, -13.716], [-10.889, -1.195, -13.664], [-3.446, 1.566, -13.66], [-1.59, 3.056, -12.549], [-9.12, 0.262, -12.563], [-5.221, 3.021, -12.564], [-8.906, 2.861, -12.516], [-5.433, 0.103, -12.514], [-1.586, 0.118, -12.395], [-8.095, 2.775, -10.706], [-6.25, 0.013, -10.706], [-4.837, 2.76, -10.704], [-9.508, 0.0, -10.703], [-0.114, -0.004, -10.683], [-1.593, 2.75, -10.673], [-3.074, -0.005, -10.684], [-11.134, -0.957, -10.093], [-3.21, 1.803, -10.093], [-7.882, -0.913, -10.089], [-6.464, 1.848, -10.089], [-9.682, 1.844, -10.033], [-4.664, -0.918, -10.032], [-1.594, 4.565, -9.912], [-11.151, -0.923, -8.117], [-3.195, 1.838, -8.117], [-7.954, -0.918, -8.134], [-6.393, 1.844, -8.134], [-9.582, 1.836, -8.098], [-4.764, -0.925, -8.098], [-1.594, 4.58, -8.006], [-9.56, -0.008, -7.468], [-4.787, 2.753, -7.468], [-6.369, 0.003, -7.472], [-7.977, 2.764, -7.473], [-1.593, 2.729, -7.436], [-3.19, 0.007, -7.432], [-11.156, -2.754, -7.432], [-9.561, -0.003, -5.52], [-6.376, 0.0, -5.524], [-7.972, 2.762, -5.524], [-3.192, 0.001, -5.496], [-4.786, 2.758, -5.519], [0.004, 0.001, -5.496], [-1.594, 2.748, -5.496], [0.006, 1.84, -4.856], [-7.968, -0.922, -4.867], [-9.561, 1.838, -4.864], [-4.787, -0.924, -4.864], [-6.379, 1.84, -4.867], [-1.594, 4.597, -4.863], [-3.193, 1.84, -4.856], [0.0, 1.841, -2.917], [-7.971, -0.92, -2.917], [-9.565, 1.841, -2.917], [-4.783, -0.92, -2.917], [-6.377, 1.841, -2.917], [-1.594, 4.602, -2.917], [-3.188, 1.841, -2.917], [-9.565, 0.0, -2.277], [-6.377, 0.0, -2.277], [-7.971, 2.761, -2.277], [-3.188, 0.0, -2.277], [-4.783, 2.761, -2.277], [0.0, 0.0, -2.277], [-1.594, 2.761, -2.277], [-9.565, 0.0, -0.32], [-6.377, 0.0, -0.32], [-7.971, 2.761, -0.32], [-3.188, 0.0, -0.32], [-4.783, 2.761, -0.32], [0.0, 0.0, -0.32], [-1.594, 2.761, -0.32], [0.0, 1.841, 0.32], [-7.971, -0.92, 0.32], [-9.565, 1.841, 0.32], [-4.783, -0.92, 0.32], [-6.377, 1.841, 0.32], [-1.594, 4.602, 0.32], [-3.188, 1.841, 0.32], [0.0, 1.841, 2.277], [-7.971, -0.92, 2.277], [-9.565, 1.841, 2.277], [-4.783, -0.92, 2.277], [-6.377, 1.841, 2.277], [-1.594, 4.602, 2.277], [-3.188, 1.841, 2.277], [-9.565, 0.0, 2.917], [-6.377, 0.0, 2.917], [-7.971, 2.761, 2.917], [-3.188, 0.0, 2.917], [-4.783, 2.761, 2.917], [0.0, 0.0, 2.917], [-1.594, 2.761, 2.917], [-9.552, -0.008, 4.869], [-6.383, -0.004, 4.87], [-7.964, 2.757, 4.87], [-3.197, -0.009, 4.864], [-4.795, 2.754, 4.869], [0.01, -0.009, 4.864], [-1.594, 2.75, 4.866], [0.014, 1.835, 5.494], [-7.962, -0.934, 5.533], [-9.548, 1.833, 5.51], [-4.799, -0.928, 5.51], [-6.385, 1.827, 5.533], [-1.594, 4.6, 5.484], [-3.201, 1.834, 5.495], [-11.136, -0.932, 7.442], [-4.807, -0.934, 7.46], [-9.538, 1.827, 7.459], [-6.39, 1.815, 7.492], [-1.593, 4.598, 7.428], [-7.956, -0.946, 7.492], [-3.209, 1.829, 7.443], [-1.593, 2.743, 8.018], [-3.207, -0.024, 8.055], [-4.808, 2.756, 8.111], [-11.138, -2.785, 8.054], [-6.381, -0.016, 8.179], [-9.538, -0.006, 8.11], [-7.965, 2.745, 8.179], [-1.592, 2.74, 9.952], [-4.809, 2.756, 10.059], [-3.215, -0.027, 10.002], [-11.128, -2.788, 10.001], [-6.383, -0.026, 10.151], [-9.534, -0.006, 10.058], [-7.961, 2.735, 10.151], [-3.21, 1.83, 10.58], [-1.59, 4.582, 10.585], [-11.134, -0.932, 10.582], [-4.782, -0.956, 10.833], [-6.362, 1.815, 10.857], [-9.561, 1.804, 10.833], [-7.982, -0.946, 10.856], [-2.904, 4.393, 12.842], [-2.826, 1.635, 12.992], [-11.399, 1.631, 12.843], [-5.66, 1.649, 13.311], [-0.325, 1.634, 12.999], [-5.559, -1.122, 13.368], [-8.734, 1.64, 13.367], [-8.644, -1.112, 13.32], [-10.672, 0.283, 14.847], [-7.143, 0.252, 14.908], [-10.657, -2.547, 14.855], [-7.149, 3.013, 14.915], [-3.61, 3.047, 14.854], [-3.624, 0.212, 14.857], [-1.561, 4.386, 15.853], [-5.32, -1.136, 16.194], [-8.968, -1.134, 16.169], [-1.561, 1.622, 15.811], [-5.319, 1.625, 16.164], [-8.966, 1.621, 16.198], [-3.337, 0.241, 17.592], [-7.142, 0.239, 17.723], [-10.951, 0.237, 17.595], [-3.335, 2.997, 17.584], [-7.142, 3.002, 17.698], [-10.948, -2.518, 17.584], [-5.256, 1.619, 18.978], [-9.026, 1.619, 18.981], [-1.563, 4.382, 18.983], [-5.263, -1.141, 18.977], [-9.024, -1.142, 18.974], [-1.564, 1.62, 18.998]]}}, {"contact_face": "(110)", "contact_strains_percent": [4.3, 0.8], "area_angstrom2": 61.6, "formula": "Ga62N63Pt41V21", "electron_barrier_eV": 1.02, "hole_barrier_eV": 2.13, "interface_energy_J_per_m2": 1.6, "rough_electron_barrier_at_the_opposite_face_eV": 1.08, "k_mesh": [4, 4, 1], "largest_force_eV_per_angstrom": 0.064, "relaxation_settled": true, "thickest_mixed_layer_angstrom": 0.9, "contact_atoms": 62, "contact_atoms_over_3.6_angstrom_from_the_semiconductors": 38, "structure_from_the_learned_potential": {"lattice_angstrom": [[-1.594, 8.284, 0.0], [-6.377, -5.523, 0.0], [2.103, 4.607, 38.685]], "species": ["V", "V", "Pt", "V", "Pt", "Pt", "Pt", "Pt", "Pt", "N", "Pt", "V", "V", "Pt", "Pt", "V", "Pt", "N", "N", "N", "N", "N", "N", "Ga", "Ga", "Ga", "Ga", "Ga", "Ga", "Ga", "N", "N", "N", "N", "N", "N", "N", "Ga", "Ga", "Ga", "Ga", "Ga", "Ga", "Ga", "N", "N", "N", "N", "N", "N", "N", "Ga", "Ga", "Ga", "Ga", "Ga", "Ga", "Ga", "N", "N", "N", "N", "N", "N", "N", "Ga", "Ga", "Ga", "Ga", "Ga", "Ga", "Ga", "N", "N", "N", "N", "N", "N", "N", "Ga", "Ga", "Ga", "Ga", "Ga", "Ga", "Ga", "N", "N", "N", "N", "N", "N", "N", "Ga", "Ga", "Ga", "Ga", "Ga", "Ga", "Ga", "N", "N", "N", "N", "N", "N", "N", "Ga", "Ga", "Ga", "Ga", "Ga", "Ga", "Ga", "N", "N", "N", "N", "N", "N", "N", "Ga", "Ga", "Ga", "Ga", "Ga", "Ga", "Ga", "N", "N", "N", "N", "N", "N", "N", "V", "Ga", "Ga", "Ga", "Ga", "Ga", "Ga", "Pt", "Pt", "Pt", "Pt", "Pt", "Pt", "Pt", "V", "V", "Pt", "Pt", "V", "V", "Pt", "Pt", "Pt", "V", "Pt", "V", "V", "V", "Pt", "Pt", "Pt", "Pt", "Pt", "Pt", "V", "V", "V", "Pt", "Pt", "Pt", "Pt", "Pt", "Pt", "V", "V", "V", "Pt", "Pt", "Pt", "Pt", "Pt", "Pt"], "cartesian_positions_angstrom": [[-3.607, -2.435, -14.799], [-2.052, 2.102, -14.71], [-1.454, -0.578, -14.739], [-6.838, 1.254, -14.653], [-4.31, 0.364, -14.696], [-2.615, 4.897, -14.598], [-5.697, -4.177, -14.56], [-6.351, -1.489, -14.572], [-4.743, 3.058, -14.535], [-3.467, -2.242, -12.892], [-2.626, 0.548, -12.601], [-3.27, 6.072, -12.578], [-5.181, -2.59, -12.551], [-1.573, 7.928, -12.542], [-1.507, 3.232, -12.529], [-4.737, 1.868, -12.444], [-6.377, -0.015, -11.959], [-4.735, 2.748, -10.777], [-3.238, 5.565, -10.725], [-4.842, -2.843, -10.696], [-3.128, 0.047, -10.557], [-1.602, 2.792, -10.508], [-7.943, 2.744, -10.486], [-4.767, -0.897, -10.18], [-4.799, 4.582, -10.116], [-6.357, 1.77, -10.088], [-1.572, 4.67, -10.09], [-6.416, -3.701, -9.972], [-3.162, 1.857, -9.964], [-1.591, -0.898, -9.951], [-4.792, -0.922, -8.185], [-4.781, 4.592, -8.157], [-6.347, 1.819, -8.127], [-1.587, 4.636, -8.126], [-6.375, -3.686, -8.046], [-3.191, 1.86, -8.043], [-1.6, -0.93, -8.033], [-4.772, -2.753, -7.483], [-3.207, 0.002, -7.455], [-6.36, -0.007, -7.465], [-7.955, 2.746, -7.446], [-1.586, 2.784, -7.445], [-3.195, 5.51, -7.452], [-4.788, 2.772, -7.448], [-4.773, -2.754, -5.529], [-6.372, -0.003, -5.52], [-3.196, -0.0, -5.51], [-4.79, 2.767, -5.508], [0.008, -0.006, -5.503], [-1.591, 2.769, -5.503], [-3.19, 5.513, -5.51], [-6.369, -3.68, -4.872], [-1.591, 4.605, -4.861], [-4.781, -0.922, -4.861], [-6.374, 1.837, -4.86], [-1.595, -0.922, -4.87], [-3.188, 1.844, -4.868], [-4.785, 4.605, -4.861], [-6.377, -3.682, -2.917], [-1.594, 4.602, -2.917], [-4.783, -0.92, -2.917], [-6.377, 1.841, -2.917], [-1.594, -0.92, -2.917], [-3.188, 1.841, -2.917], [-4.783, 4.602, -2.917], [-4.783, -2.761, -2.277], [-6.377, 0.0, -2.277], [-3.188, 0.0, -2.277], [-4.783, 2.761, -2.277], [0.0, 0.0, -2.277], [-1.594, 2.761, -2.277], [-3.188, 5.522, -2.277], [-4.783, -2.761, -0.32], [-6.377, 0.0, -0.32], [-3.188, 0.0, -0.32], [-4.783, 2.761, -0.32], [0.0, 0.0, -0.32], [-1.594, 2.761, -0.32], [-3.188, 5.522, -0.32], [-6.377, -3.682, 0.32], [-1.594, 4.602, 0.32], [-4.783, -0.92, 0.32], [-6.377, 1.841, 0.32], [-1.594, -0.92, 0.32], [-3.188, 1.841, 0.32], [-4.783, 4.602, 0.32], [-6.377, -3.682, 2.277], [-1.594, 4.602, 2.277], [-4.783, -0.92, 2.277], [-6.377, 1.841, 2.277], [-1.594, -0.92, 2.277], [-3.188, 1.841, 2.277], [-4.783, 4.602, 2.277], [-4.783, -2.761, 2.917], [-6.377, 0.0, 2.917], [-3.188, 0.0, 2.917], [-4.783, 2.761, 2.917], [0.0, 0.0, 2.917], [-1.594, 2.761, 2.917], [-3.188, 5.522, 2.917], [-4.786, -2.761, 4.881], [-6.376, -0.002, 4.879], [-3.194, -0.008, 4.878], [-4.788, 2.766, 4.876], [0.0, 0.003, 4.879], [-1.587, 2.759, 4.876], [-3.192, 5.521, 4.879], [-6.37, -3.683, 5.518], [-1.596, 4.602, 5.499], [-4.789, -0.927, 5.516], [-6.38, 1.839, 5.503], [-1.591, -0.92, 5.501], [-3.189, 1.84, 5.472], [-4.789, 4.608, 5.51], [-3.19, 1.84, 7.421], [-1.6, 4.597, 7.458], [-1.592, -0.916, 7.461], [-6.378, 1.838, 7.464], [-4.797, 4.606, 7.481], [-4.79, -0.93, 7.492], [-6.369, -3.679, 7.496], [-3.189, 0.006, 8.04], [-4.778, 2.756, 8.044], [-1.604, 2.758, 8.05], [-3.19, 5.524, 8.088], [-6.395, 0.002, 8.105], [-7.968, 2.755, 8.114], [-4.782, -2.761, 8.156], [-3.2, 5.534, 10.02], [-3.187, 0.082, 10.018], [-4.693, 2.714, 10.021], [-1.682, 2.705, 10.031], [-6.424, -0.006, 10.049], [-7.95, 2.75, 10.064], [-4.78, -2.757, 10.174], [-3.194, 1.826, 10.643], [-1.57, -0.926, 10.757], [-4.819, -0.877, 10.784], [-6.36, 1.816, 10.793], [-1.65, 4.602, 10.797], [-4.745, 4.597, 10.818], [-6.399, -3.697, 10.813], [-3.037, 1.85, 12.998], [-5.772, 2.808, 13.029], [-3.514, 4.644, 13.045], [-5.18, 0.011, 13.075], [-0.826, 3.764, 13.077], [-2.432, -0.975, 13.091], [-0.328, 1.01, 13.142], [-4.678, -2.72, 13.27], [-1.493, 6.426, 13.342], [-5.185, 4.353, 15.279], [-4.09, -1.263, 15.308], [-4.6, 1.592, 15.274], [-3.029, 6.162, 15.314], [-7.271, 2.422, 15.341], [-2.491, 3.372, 15.326], [-6.738, -0.213, 15.357], [-6.24, -3.059, 15.338], [-2.003, 0.678, 15.341], [-1.456, 2.171, 17.468], [-3.054, -2.422, 17.462], [-6.29, 1.239, 17.548], [-0.94, -0.646, 17.489], [-4.137, 3.03, 17.479], [-5.716, -1.574, 17.516], [-2.031, 4.98, 17.502], [-3.652, 0.391, 17.484], [-5.194, -4.216, 17.506], [-3.122, 1.854, 19.686], [-4.706, -2.746, 19.698], [-1.523, 6.456, 19.676], [-2.554, -0.954, 19.636], [-5.733, 2.726, 19.684], [-0.97, 3.633, 19.669], [-3.653, 4.675, 19.661], [-5.228, 0.071, 19.688], [-0.443, 0.986, 19.663], [-4.666, 1.555, 21.854], [-6.258, -3.06, 21.821], [-3.066, 6.167, 21.802], [-4.085, -1.246, 21.842], [-7.348, 2.412, 21.868], [-2.595, 3.334, 21.842], [-5.246, 4.38, 21.864], [-6.849, -0.249, 21.839], [-2.037, 0.675, 21.837]]}, "structure_relaxed_in_r2scan": {"lattice_angstrom": [[-1.594, 8.284, 0.0], [-6.377, -5.523, 0.0], [2.171, 4.57, 38.684]], "species": ["V", "V", "Pt", "V", "Pt", "Pt", "Pt", "Pt", "Pt", "N", "Pt", "V", "V", "Pt", "Pt", "V", "Pt", "N", "N", "N", "N", "N", "N", "Ga", "Ga", "Ga", "Ga", "Ga", "Ga", "Ga", "N", "N", "N", "N", "N", "N", "N", "Ga", "Ga", "Ga", "Ga", "Ga", "Ga", "Ga", "N", "N", "N", "N", "N", "N", "N", "Ga", "Ga", "Ga", "Ga", "Ga", "Ga", "Ga", "N", "N", "N", "N", "N", "N", "N", "Ga", "Ga", "Ga", "Ga", "Ga", "Ga", "Ga", "N", "N", "N", "N", "N", "N", "N", "Ga", "Ga", "Ga", "Ga", "Ga", "Ga", "Ga", "N", "N", "N", "N", "N", "N", "N", "Ga", "Ga", "Ga", "Ga", "Ga", "Ga", "Ga", "N", "N", "N", "N", "N", "N", "N", "Ga", "Ga", "Ga", "Ga", "Ga", "Ga", "Ga", "N", "N", "N", "N", "N", "N", "N", "Ga", "Ga", "Ga", "Ga", "Ga", "Ga", "Ga", "N", "N", "N", "N", "N", "N", "N", "V", "Ga", "Ga", "Ga", "Ga", "Ga", "Ga", "Pt", "Pt", "Pt", "Pt", "Pt", "Pt", "Pt", "V", "V", "Pt", "Pt", "V", "V", "Pt", "Pt", "Pt", "V", "Pt", "V", "V", "V", "Pt", "Pt", "Pt", "Pt", "Pt", "Pt", "V", "V", "V", "Pt", "Pt", "Pt", "Pt", "Pt", "Pt", "V", "V", "V", "Pt", "Pt", "Pt", "Pt", "Pt", "Pt"], "cartesian_positions_angstrom": [[-3.671, -2.32, -14.725], [-2.145, 2.209, -14.706], [-1.484, -0.493, -14.725], [-6.877, 1.326, -14.656], [-4.319, 0.46, -14.732], [-2.627, 4.963, -14.602], [-5.714, -4.082, -14.529], [-6.346, -1.362, -14.538], [-4.749, 3.153, -14.528], [-3.463, -2.05, -12.819], [-2.715, 0.574, -12.591], [-3.285, 6.095, -12.579], [-5.175, -2.478, -12.531], [-1.583, 7.882, -12.552], [-1.443, 3.153, -12.526], [-4.805, 1.917, -12.466], [-6.392, -0.04, -11.957], [-4.753, 2.744, -10.763], [-3.247, 5.566, -10.717], [-4.837, -2.835, -10.678], [-3.13, 0.056, -10.538], [-1.607, 2.777, -10.494], [-7.952, 2.745, -10.488], [-4.77, -0.888, -10.183], [-4.807, 4.582, -10.111], [-6.373, 1.769, -10.096], [-1.601, 4.656, -10.113], [-6.412, -3.704, -9.978], [-3.178, 1.864, -9.961], [-1.592, -0.896, -9.952], [-4.797, -0.922, -8.177], [-4.782, 4.589, -8.14], [-6.35, 1.813, -8.122], [-1.587, 4.632, -8.128], [-6.374, -3.692, -8.035], [-3.194, 1.861, -8.027], [-1.603, -0.933, -8.02], [-4.774, -2.755, -7.486], [-3.21, -0.0, -7.461], [-6.366, -0.011, -7.467], [-7.955, 2.741, -7.451], [-1.585, 2.783, -7.454], [-3.193, 5.506, -7.456], [-4.792, 2.767, -7.447], [-4.774, -2.755, -5.523], [-6.373, -0.006, -5.513], [-3.197, -0.002, -5.505], [-4.791, 2.765, -5.5], [0.008, -0.009, -5.499], [-1.591, 2.767, -5.5], [-3.189, 5.51, -5.504], [-6.37, -3.682, -4.878], [-1.592, 4.602, -4.865], [-4.782, -0.924, -4.866], [-6.376, 1.834, -4.864], [-1.597, -0.924, -4.877], [-3.189, 1.843, -4.874], [-4.786, 4.603, -4.866], [-6.377, -3.682, -2.917], [-1.594, 4.602, -2.917], [-4.783, -0.92, -2.917], [-6.377, 1.841, -2.917], [-1.594, -0.92, -2.917], [-3.188, 1.841, -2.917], [-4.783, 4.602, -2.917], [-4.783, -2.761, -2.277], [-6.377, 0.0, -2.277], [-3.188, 0.0, -2.277], [-4.783, 2.761, -2.277], [0.0, 0.0, -2.277], [-1.594, 2.761, -2.277], [-3.188, 5.522, -2.277], [-4.783, -2.761, -0.32], [-6.377, 0.0, -0.32], [-3.188, 0.0, -0.32], [-4.783, 2.761, -0.32], [0.0, 0.0, -0.32], [-1.594, 2.761, -0.32], [-3.188, 5.522, -0.32], [-6.377, -3.682, 0.32], [-1.594, 4.602, 0.32], [-4.783, -0.92, 0.32], [-6.377, 1.841, 0.32], [-1.594, -0.92, 0.32], [-3.188, 1.841, 0.32], [-4.783, 4.602, 0.32], [-6.377, -3.682, 2.277], [-1.594, 4.602, 2.277], [-4.783, -0.92, 2.277], [-6.377, 1.841, 2.277], [-1.594, -0.92, 2.277], [-3.188, 1.841, 2.277], [-4.783, 4.602, 2.277], [-4.783, -2.761, 2.917], [-6.377, 0.0, 2.917], [-3.188, 0.0, 2.917], [-4.783, 2.761, 2.917], [0.0, 0.0, 2.917], [-1.594, 2.761, 2.917], [-3.188, 5.522, 2.917], [-4.784, -2.761, 4.873], [-6.375, -0.002, 4.872], [-3.194, -0.008, 4.869], [-4.786, 2.766, 4.868], [0.001, 0.002, 4.872], [-1.586, 2.758, 4.869], [-3.19, 5.521, 4.872], [-6.369, -3.683, 5.521], [-1.594, 4.601, 5.504], [-4.788, -0.927, 5.522], [-6.378, 1.839, 5.506], [-1.593, -0.92, 5.506], [-3.188, 1.839, 5.478], [-4.788, 4.607, 5.515], [-3.187, 1.838, 7.418], [-1.595, 4.597, 7.454], [-1.594, -0.919, 7.456], [-6.375, 1.84, 7.457], [-4.795, 4.605, 7.476], [-4.787, -0.931, 7.487], [-6.365, -3.68, 7.486], [-3.188, 0.004, 8.061], [-4.775, 2.756, 8.056], [-1.599, 2.756, 8.059], [-3.188, 5.521, 8.104], [-6.389, 0.004, 8.12], [-7.968, 2.753, 8.121], [-4.78, -2.763, 8.173], [-3.193, 5.529, 10.028], [-3.19, 0.084, 10.03], [-4.683, 2.713, 10.022], [-1.671, 2.703, 10.026], [-6.414, 0.003, 10.052], [-7.952, 2.744, 10.057], [-4.778, -2.76, 10.168], [-3.18, 1.83, 10.645], [-1.574, -0.934, 10.781], [-4.827, -0.879, 10.827], [-6.358, 1.829, 10.81], [-1.631, 4.598, 10.812], [-4.74, 4.597, 10.846], [-6.391, -3.714, 10.832], [-3.078, 1.847, 12.994], [-5.82, 2.784, 13.06], [-3.58, 4.603, 13.086], [-5.134, -0.051, 13.139], [-0.894, 3.823, 13.099], [-2.406, -0.97, 13.117], [-0.386, 1.03, 13.15], [-4.75, -2.743, 13.33], [-1.541, 6.399, 13.384], [-5.191, 4.334, 15.296], [-4.055, -1.282, 15.355], [-4.619, 1.589, 15.314], [-3.046, 6.144, 15.32], [-7.298, 2.42, 15.341], [-2.513, 3.371, 15.367], [-6.729, -0.216, 15.367], [-6.21, -3.04, 15.298], [-2.029, 0.695, 15.355], [-1.467, 2.181, 17.492], [-3.074, -2.44, 17.523], [-6.259, 1.263, 17.534], [-0.933, -0.625, 17.495], [-4.145, 3.059, 17.522], [-5.736, -1.568, 17.542], [-2.01, 4.993, 17.516], [-3.646, 0.402, 17.498], [-5.203, -4.219, 17.509], [-3.122, 1.876, 19.71], [-4.68, -2.706, 19.704], [-1.506, 6.499, 19.674], [-2.539, -0.918, 19.662], [-5.712, 2.756, 19.714], [-0.956, 3.652, 19.708], [-3.622, 4.707, 19.688], [-5.207, 0.095, 19.693], [-0.42, 1.004, 19.676], [-4.643, 1.563, 21.905], [-6.241, -3.045, 21.886], [-3.032, 6.229, 21.837], [-4.054, -1.194, 21.87], [-7.325, 2.45, 21.871], [-2.575, 3.348, 21.856], [-5.227, 4.418, 21.868], [-6.809, -0.206, 21.833], [-2.005, 0.714, 21.858]]}}, {"contact_face": "(001)", "contact_strains_percent": [5.0, 1.5], "area_angstrom2": 44.0, "formula": "Ga45N45Pt30V16", "electron_barrier_eV": 1.59, "hole_barrier_eV": 1.56, "interface_energy_J_per_m2": 1.61, "rough_electron_barrier_at_the_opposite_face_eV": 0.65, "k_mesh": [6, 4, 1], "largest_force_eV_per_angstrom": 0.119, "relaxation_settled": true, "thickest_mixed_layer_angstrom": 0.0, "contact_atoms": 46, "contact_atoms_over_3.6_angstrom_from_the_semiconductors": 32, "structure_from_the_learned_potential": {"lattice_angstrom": [[0.0, 5.523, 0.0], [-7.971, -2.761, 0.0], [-2.023, 1.363, 39.427]], "species": ["Pt", "Pt", "Pt", "Pt", "Pt", "Pt", "Pt", "Pt", "V", "V", "V", "V", "N", "N", "N", "N", "N", "Ga", "Ga", "Ga", "Ga", "Ga", "N", "N", "N", "N", "N", "Ga", "Ga", "Ga", "Ga", "Ga", "N", "N", "N", "N", "N", "Ga", "Ga", "Ga", "Ga", "Ga", "N", "N", "N", "N", "N", "Ga", "Ga", "Ga", "Ga", "Ga", "N", "N", "N", "N", "N", "Ga", "Ga", "Ga", "Ga", "Ga", "N", "N", "N", "N", "N", "Ga", "Ga", "Ga", "Ga", "Ga", "N", "N", "N", "N", "N", "Ga", "Ga", "Ga", "Ga", "Ga", "N", "N", "N", "N", "N", "Ga", "Ga", "Ga", "Ga", "Ga", "N", "N", "N", "N", "N", "Ga", "Ga", "Ga", "Ga", "Ga", "Pt", "Pt", "Pt", "Pt", "Pt", "Pt", "V", "V", "V", "V", "Pt", "Pt", "Pt", "Pt", "Pt", "Pt", "Pt", "Pt", "V", "V", "V", "V", "Pt", "Pt", "Pt", "Pt", "Pt", "Pt", "Pt", "Pt", "V", "V", "V", "V"], "cartesian_positions_angstrom": [[-4.75, 2.871, -15.184], [-0.77, 0.139, -15.165], [-0.77, 2.902, -15.166], [-4.75, 0.114, -15.094], [-6.748, -1.215, -13.608], [-6.741, 1.536, -13.594], [-2.8, 1.523, -13.595], [-2.724, 4.296, -13.589], [-4.756, 3.087, -12.562], [-0.674, 0.266, -12.526], [-0.868, 2.792, -12.514], [-4.752, 0.062, -12.386], [-0.067, 0.0, -10.711], [-4.776, 2.762, -10.693], [-1.516, 2.763, -10.698], [-3.313, -0.01, -10.691], [-6.249, -0.01, -10.689], [-6.403, 1.807, -10.114], [-3.153, 1.808, -10.106], [-1.694, 4.612, -10.071], [-7.856, -0.915, -10.049], [-4.781, -0.954, -9.884], [-6.382, 1.847, -8.141], [-3.178, 1.846, -8.138], [-1.606, 4.61, -8.13], [-7.952, -0.914, -8.119], [-4.78, -0.935, -7.997], [-1.592, 2.767, -7.477], [-7.969, 2.762, -7.476], [-4.781, 2.73, -7.44], [-3.173, 0.016, -7.436], [-6.383, 0.019, -7.433], [-6.381, 0.005, -5.502], [-3.181, 0.004, -5.503], [-4.781, 2.751, -5.504], [0.001, 0.001, -5.53], [-1.593, 2.763, -5.531], [-0.004, 1.84, -4.864], [-4.781, -0.921, -4.865], [-6.38, 1.844, -4.856], [-1.588, 4.601, -4.863], [-3.182, 1.844, -4.857], [0.0, 1.841, -2.917], [-4.783, -0.92, -2.917], [-6.377, 1.841, -2.917], [-1.594, 4.602, -2.917], [-3.188, 1.841, -2.917], [-6.377, 0.0, -2.277], [-3.188, 0.0, -2.277], [-4.783, 2.761, -2.277], [0.0, 0.0, -2.277], [-1.594, 2.761, -2.277], [-6.377, 0.0, -0.32], [-3.188, 0.0, -0.32], [-4.783, 2.761, -0.32], [0.0, 0.0, -0.32], [-1.594, 2.761, -0.32], [0.0, 1.841, 0.32], [-4.783, -0.92, 0.32], [-6.377, 1.841, 0.32], [-1.594, 4.602, 0.32], [-3.188, 1.841, 0.32], [0.0, 1.841, 2.277], [-4.783, -0.92, 2.277], [-6.377, 1.841, 2.277], [-1.594, 4.602, 2.277], [-3.188, 1.841, 2.277], [-6.377, 0.0, 2.917], [-3.188, 0.0, 2.917], [-4.783, 2.761, 2.917], [0.0, 0.0, 2.917], [-1.594, 2.761, 2.917], [-6.376, 0.0, 4.872], [-3.191, 0.0, 4.872], [-4.784, 2.762, 4.869], [-0.0, 0.0, 4.877], [-1.596, 2.762, 4.877], [0.002, 1.844, 5.506], [-4.783, -0.923, 5.504], [-6.373, 1.841, 5.504], [-1.598, 4.605, 5.506], [-3.194, 1.841, 5.504], [-4.784, -0.924, 7.458], [-6.367, 1.842, 7.461], [-3.202, 1.842, 7.461], [-1.604, 4.606, 7.471], [-7.965, -0.917, 7.471], [-1.607, 2.753, 8.073], [-7.962, 2.753, 8.073], [-3.21, 0.008, 8.097], [-6.359, 0.007, 8.097], [-4.785, 2.772, 8.124], [-4.786, 2.773, 10.072], [-1.61, 2.746, 10.041], [-7.961, 2.746, 10.041], [-6.343, 0.008, 10.06], [-3.228, 0.009, 10.06], [-7.928, -0.911, 10.612], [-1.642, 4.612, 10.609], [-6.355, 1.841, 10.775], [-3.215, 1.842, 10.776], [-4.784, -0.944, 10.849], [-0.742, 4.232, 12.922], [-0.854, 1.471, 12.924], [-6.152, -1.199, 13.161], [-3.419, -1.197, 13.163], [-6.171, 1.569, 13.275], [-3.399, 1.57, 13.277], [-4.787, 2.944, 14.899], [-4.788, 0.146, 14.911], [-0.792, 0.094, 15.011], [-0.818, 2.857, 15.01], [-6.795, -1.252, 16.044], [-2.79, 1.507, 16.055], [-6.789, 1.505, 16.052], [-2.784, 4.274, 16.046], [-0.803, 2.893, 17.569], [-4.789, 2.887, 17.526], [-0.801, 0.132, 17.57], [-4.789, 0.125, 17.528], [-2.797, 4.27, 18.889], [-6.776, -1.253, 18.887], [-2.796, 1.508, 18.892], [-6.774, 1.509, 18.893], [-0.797, 2.89, 20.231], [-4.791, 2.884, 20.206], [-0.797, 0.123, 20.234], [-4.791, 0.128, 20.207], [-2.801, 4.266, 21.599], [-6.774, -1.253, 21.593], [-2.799, 1.506, 21.599], [-6.774, 1.506, 21.643], [-4.781, 0.128, 22.934], [-0.8, 2.889, 22.923], [-4.786, 2.884, 22.928], [-0.798, 0.12, 22.947]]}, "structure_relaxed_in_r2scan": {"lattice_angstrom": [[0.0, 5.523, 0.0], [-7.971, -2.761, 0.0], [-2.016, 1.426, 39.363]], "species": ["Pt", "Pt", "Pt", "Pt", "Pt", "Pt", "Pt", "Pt", "V", "V", "V", "V", "N", "N", "N", "N", "N", "Ga", "Ga", "Ga", "Ga", "Ga", "N", "N", "N", "N", "N", "Ga", "Ga", "Ga", "Ga", "Ga", "N", "N", "N", "N", "N", "Ga", "Ga", "Ga", "Ga", "Ga", "N", "N", "N", "N", "N", "Ga", "Ga", "Ga", "Ga", "Ga", "N", "N", "N", "N", "N", "Ga", "Ga", "Ga", "Ga", "Ga", "N", "N", "N", "N", "N", "Ga", "Ga", "Ga", "Ga", "Ga", "N", "N", "N", "N", "N", "Ga", "Ga", "Ga", "Ga", "Ga", "N", "N", "N", "N", "N", "Ga", "Ga", "Ga", "Ga", "Ga", "N", "N", "N", "N", "N", "Ga", "Ga", "Ga", "Ga", "Ga", "Pt", "Pt", "Pt", "Pt", "Pt", "Pt", "V", "V", "V", "V", "Pt", "Pt", "Pt", "Pt", "Pt", "Pt", "Pt", "Pt", "V", "V", "V", "V", "Pt", "Pt", "Pt", "Pt", "Pt", "Pt", "Pt", "Pt", "V", "V", "V", "V"], "cartesian_positions_angstrom": [[-4.763, 2.93, -15.152], [-0.781, 0.18, -15.121], [-0.773, 2.938, -15.118], [-4.761, 0.172, -15.085], [-6.752, -1.182, -13.612], [-6.73, 1.57, -13.603], [-2.798, 1.577, -13.605], [-2.77, 4.344, -13.611], [-4.77, 3.089, -12.555], [-0.642, 0.187, -12.534], [-0.914, 2.959, -12.532], [-4.744, 0.137, -12.391], [-0.067, 0.005, -10.705], [-4.783, 2.771, -10.683], [-1.527, 2.766, -10.708], [-3.322, 0.011, -10.679], [-6.248, 0.009, -10.676], [-6.404, 1.819, -10.1], [-3.158, 1.823, -10.101], [-1.71, 4.623, -10.082], [-7.856, -0.898, -10.078], [-4.787, -0.94, -9.895], [-6.382, 1.846, -8.12], [-3.182, 1.846, -8.121], [-1.606, 4.608, -8.128], [-7.959, -0.915, -8.126], [-4.782, -0.939, -7.993], [-1.592, 2.765, -7.481], [-7.972, 2.764, -7.481], [-4.782, 2.732, -7.437], [-3.177, 0.013, -7.444], [-6.387, 0.013, -7.443], [-6.383, 0.004, -5.5], [-3.182, 0.004, -5.5], [-4.782, 2.749, -5.494], [-0.002, 0.002, -5.524], [-1.592, 2.764, -5.525], [-0.004, 1.84, -4.868], [-4.782, -0.922, -4.87], [-6.383, 1.842, -4.861], [-1.59, 4.602, -4.868], [-3.182, 1.842, -4.861], [0.0, 1.841, -2.917], [-4.783, -0.92, -2.917], [-6.377, 1.841, -2.917], [-1.594, 4.602, -2.917], [-3.188, 1.841, -2.917], [-6.377, 0.0, -2.277], [-3.188, 0.0, -2.277], [-4.783, 2.761, -2.277], [0.0, 0.0, -2.277], [-1.594, 2.761, -2.277], [-6.377, 0.0, -0.32], [-3.188, 0.0, -0.32], [-4.783, 2.761, -0.32], [0.0, 0.0, -0.32], [-1.594, 2.761, -0.32], [0.0, 1.841, 0.32], [-4.783, -0.92, 0.32], [-6.377, 1.841, 0.32], [-1.594, 4.602, 0.32], [-3.188, 1.841, 0.32], [0.0, 1.841, 2.277], [-4.783, -0.92, 2.277], [-6.377, 1.841, 2.277], [-1.594, 4.602, 2.277], [-3.188, 1.841, 2.277], [-6.377, 0.0, 2.917], [-3.188, 0.0, 2.917], [-4.783, 2.761, 2.917], [0.0, 0.0, 2.917], [-1.594, 2.761, 2.917], [-6.382, -0.007, 4.869], [-3.194, -0.003, 4.862], [-4.788, 2.756, 4.866], [-0.011, -0.004, 4.866], [-1.604, 2.756, 4.863], [-0.014, 1.838, 5.508], [-4.783, -0.926, 5.512], [-6.384, 1.839, 5.503], [-1.608, 4.594, 5.51], [-3.195, 1.832, 5.513], [-4.783, -0.928, 7.463], [-6.388, 1.838, 7.45], [-3.199, 1.821, 7.46], [-1.62, 4.591, 7.457], [-8.001, -0.926, 7.458], [-1.629, 2.76, 8.126], [-7.998, 2.746, 8.08], [-3.191, -0.004, 8.142], [-6.391, -0.012, 8.067], [-4.785, 2.747, 8.098], [-4.786, 2.741, 10.044], [-1.653, 2.757, 10.075], [-8.012, 2.748, 10.024], [-6.402, -0.016, 10.008], [-3.187, -0.006, 10.11], [-8.017, -0.926, 10.645], [-1.611, 4.572, 10.833], [-6.412, 1.829, 10.654], [-3.224, 1.824, 10.856], [-4.788, -0.935, 10.68], [-0.084, 4.384, 12.933], [-0.003, 1.625, 13.107], [-5.48, -1.092, 13.046], [-2.754, -1.116, 13.423], [-5.457, 1.663, 13.013], [-2.772, 1.652, 13.391], [-4.595, 3.011, 14.92], [-4.6, 0.28, 14.937], [-0.966, 0.208, 14.924], [-0.956, 3.04, 14.905], [-6.755, -1.14, 15.852], [-2.779, 1.626, 16.2], [-6.769, 1.621, 15.86], [-2.786, 4.389, 16.23], [-0.687, 2.996, 17.499], [-4.88, 2.998, 17.503], [-0.687, 0.241, 17.502], [-4.882, 0.239, 17.508], [-2.795, 4.364, 18.872], [-6.776, -1.144, 18.863], [-2.781, 1.622, 18.87], [-6.774, 1.615, 18.86], [-0.809, 2.995, 20.182], [-4.774, 2.987, 20.186], [-0.808, 0.226, 20.184], [-4.773, 0.231, 20.187], [-2.794, 4.368, 21.578], [-6.778, -1.151, 21.542], [-2.787, 1.609, 21.575], [-6.778, 1.609, 21.584], [-4.786, 0.23, 22.895], [-0.801, 2.992, 22.897], [-4.789, 2.982, 22.901], [-0.794, 0.221, 22.9]]}}], "notes_on_the_results": {"notes": ["the search could add or remove atoms at the chemical potentials given, as if from a reservoir, and the interface energy includes what that gained; had the two crystals been their only source, with pure elements left over, the same cells would give 1.82 J/m², or less if those elements reacted in turn"]}, "run_times": ["structure search with the learned potential PET-MAD, 7 runs (128 to 187 atoms): 706 to 1,189 s each on 16 vCPUs (AMD EPYC).", "r²SCAN relaxation in our DFT code, 3 runs (136 to 187 atoms): 456 to 787 s each on 16 vCPUs (AMD EPYC).", "r²SCAN single point in our DFT code (176 atoms): 1,936 s on 16 vCPUs (AMD EPYC).", "r²SCAN single point in our DFT code, 2 runs (136 to 187 atoms): 274 to 277 s each on 16 vCPUs (AMD EPYC)."]}